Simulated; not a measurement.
{"formula": "TiRh6Al5", "space_group": "Cmmm", "property": "plasma frequency and Fermi velocity", "method": {"name": "r²SCAN", "program": "The DFT code and BoltzTraP2 26.3.1", "known_error": "In our tests on 28 metals, its plasma frequencies missed the measured ones by 13% in the median and were mostly too high, most of all in the magnets Fe and FeSn, at 1.7 and 2.6 times the measured."}, "notes": ["BoltzTraP2 interpolated the bands from 4048 irreducible k-points. The sums over the Fermi surface are at 300 K, without spin–orbit coupling. The plasma frequency is Drude's, unscreened. All electrons are taken to have one mean free path λ, which isn't calculated. Correlations that make electrons heavier are left out."], "structure": {"cell": {"a": 4.227, "b": 12.672, "c": 6.041}, "sites": [["Ti", "2a", 0, 0, 0], ["Rh", "4l", 0, 0.5, 0.252], ["Rh", "8n", 0, 0.1671, 0.2521], ["Al", "2d", 0, 0, 0.5], ["Al", "4i", 0, 0.3322, 0], ["Al", "4j", 0, 0.3341, 0.5]], "relaxed_in": "r²SCAN", "starting_structure": "a calculated one from the Alexandria database"}, "values": {"plasma_frequency_eV": 3.52, "rms_fermi_velocity_1e5_m_per_s": 4.09, "resistivity_times_mean_free_path_1e-16_ohm_m2": 17.9, "lowest_plasma_frequency_eV": 3.3, "highest_plasma_frequency_eV": 3.63, "resistivity_times_mean_free_path_along_best_axis_1e-16_ohm_m2": 16.2, "resistivity_times_mean_free_path_along_worst_axis_1e-16_ohm_m2": 20.9}, "ground_state": {"method": "r²SCAN", "program": "dft", "energy_above_hull_meV_per_atom": 10, "magnetic_order": "none"}, "notes_on_the_results": {"notes": ["The plasma frequency is 3.63 eV along c, 3.61 along a and 3.30 along b, with a root mean square of 3.52. On their own k-mesh, these sums have 0.38 states per eV and atom at the Fermi level.", "The resistivity times λ is 16.2 × 10⁻¹⁶ Ω m² along c, 17.3 along a and 20.9 along b, with a harmonic mean of 17.9."]}, "run_times": {"this_property": ["r²SCAN single point with band energies, 13 runs (12 atoms, 270 k-points): from 7 s (bands at 88 k-points) to 21 s (bands at 1,012 k-points) on 16 vCPUs (AMD EPYC), summing to 3.0 min.", "BoltzTraP2, band interpolation and Boltzmann transport, 4 runs (12 atoms, 6 bands): from 8 s (88 irreducible k-points) to 21 s (1,463 irreducible k-points) on 4 vCPUs (AMD EPYC), summing to 45 s.", "BoltzTraP2, band interpolation and Boltzmann transport (12 atoms, 6 bands, 4,048 irreducible k-points): 64 s on 32 vCPUs (AMD EPYC).", "Together these used 86 vCPU-minutes."]}}